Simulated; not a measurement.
{"formula": "Gd2MgGe2", "space_group": "P4/mbm", "property": "plasma frequency and Fermi velocity", "method": {"name": "r²SCAN", "program": "The DFT code and BoltzTraP2 26.3.1", "known_error": "In our tests on 28 metals, its plasma frequencies missed the measured ones by 13% in the median and were mostly too high, most of all in the magnets Fe and FeSn, at 1.7 and 2.6 times the measured."}, "notes": ["BoltzTraP2 interpolated the bands from 1421 irreducible k-points. The sums over the Fermi surface are at 300 K, without spin–orbit coupling. The plasma frequency is Drude's, unscreened. All electrons are taken to have one mean free path λ, which isn't calculated. Correlations that make electrons heavier are left out.", "These are the figures of the magnetic order that is given, and can change much with that order.", "The remaining notes are on the crystal's structure and ground state.", "r²SCAN can choose the wrong magnetic order in a metal."], "values": {"plasma_frequency_eV": 2.05, "rms_fermi_velocity_1e5_m_per_s": 4.31, "resistivity_times_mean_free_path_1e-16_ohm_m2": 52.1, "lowest_plasma_frequency_eV": 1.61, "highest_plasma_frequency_eV": 2.73, "resistivity_times_mean_free_path_along_best_axis_1e-16_ohm_m2": 28.8, "resistivity_times_mean_free_path_along_worst_axis_1e-16_ohm_m2": 87.2}, "structure": {"cell": {"a": 7.302, "c": 4.304}, "sites": [["Gd", "4g", 0.1773, 0.6773, 0], ["Mg", "2b", 0, 0, 0.5], ["Ge", "4h", 0.3777, 0.8777, 0.5]], "relaxed_in": "r²SCAN", "starting_structure": "a measured one from the Crystallography Open Database"}, "ground_state": {"method": "r²SCAN", "program": "dft", "energy_above_hull_meV_per_atom": 0, "magnetic_order": "antiferromagnetic"}, "notes_on_the_results": {"notes": ["The plasma frequency is 1.61 eV in the ab plane and 2.73 along c, with a root mean square of 2.05. On their own k-mesh, these sums have 0.20 states per eV and atom at the Fermi level.", "The resistivity times λ is 87.2 × 10⁻¹⁶ Ω m² in the ab plane and 28.8 along c, with a harmonic mean of 52.1."]}, "run_times": {"this_property": ["r²SCAN single point with band energies, 11 runs (20 atoms, 192 k-points, spin-polarised): from 53 s (bands at 46 k-points) to 3.2 min (bands at 320 k-points) on 16 vCPUs (AMD EPYC), summing to 24 min.", "BoltzTraP2, band interpolation and Boltzmann transport, 5 runs (20 atoms, 14 bands): from 3 s (46 irreducible k-points) to 10 s (1,421 irreducible k-points) on 4 vCPUs (AMD EPYC), summing to 24 s.", "Together these used 6.5 vCPU-hours."]}}